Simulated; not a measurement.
{"formula": "CuNb2S4", "space_group": "P3m1", "property": "plasma frequency and Fermi velocity", "method": {"name": "r²SCAN+rVV10", "program": "The DFT code and BoltzTraP2 26.3.1", "known_error": "In our tests on 28 metals, its plasma frequencies missed the measured ones by 13% in the median and were mostly too high, most of all in the magnets Fe and FeSn, at 1.7 and 2.6 times the measured."}, "notes": ["BoltzTraP2 interpolated the bands from 558 irreducible k-points. The sums over the Fermi surface are at 300 K, without spin–orbit coupling. The plasma frequency is Drude's, unscreened. All electrons are taken to have one mean free path λ, which isn't calculated. Correlations that make electrons heavier are left out.", "These are the figures of the magnetic order that is given, and can change much with that order."], "caution": "The crystal's structure or ground state is in some doubt; see the notes after the results.", "values": {"plasma_frequency_eV": 2.4, "rms_fermi_velocity_1e5_m_per_s": 3.31, "resistivity_times_mean_free_path_1e-16_ohm_m2": 29.5, "lowest_plasma_frequency_eV": 0.43, "highest_plasma_frequency_eV": 2.93, "resistivity_times_mean_free_path_along_best_axis_1e-16_ohm_m2": 19.9, "resistivity_times_mean_free_path_along_worst_axis_1e-16_ohm_m2": 796, "spin_polarisation_of_current_percent": -3}, "structure": {"cell": {"a": 3.367, "c": 12.651}, "sites": [["Cu", "1a", 0, 0, 0], ["Nb", "1a", 0, 0, 0.2254], ["Nb", "1b", "1/3", "2/3", 0.7044], ["S", "1a", 0, 0, 0.5852], ["S", "1a", 0, 0, 0.8277], ["S", "1b", "1/3", "2/3", 0.0985], ["S", "1b", "1/3", "2/3", 0.3455]], "relaxed_in": "r²SCAN+rVV10", "starting_structure": "a calculated one from the Materials Project"}, "ground_state": {"method": "r²SCAN+rVV10", "program": "dft", "energy_above_hull_meV_per_atom": 33, "magnetic_order": "ferromagnetic", "kind_of_order_is_decided_in_this_method": false}, "notes_on_the_results": {"notes": ["The plasma frequency is 2.93 eV in the ab plane and 0.43 along c, with a root mean square of 2.40.", "The resistivity times λ is 19.9 × 10⁻¹⁶ Ω m² in the ab plane and 796 along c, with a harmonic mean of 29.5.", "The mean plasma frequency is 1.67 eV for the majority spin and 1.73 eV for the minority spin, which add in squares. In these sums the two spins have 0.15 and 0.20 states per eV and atom, with root-mean-square velocities of 3.51 and 3.15 × 10⁵ m/s. With one relaxation time, the current's spin polarisation is 3%, in favour of the minority spin.", "The remaining notes are on the crystal's structure and ground state.", "The crystal lies 33 meV per atom above another structure of this formula, one from our own calculations in space group Cm.", "The magnetic order is undecided, since the lowest states are too close to rank with confidence. DFT often gives a metal weak moments that the real one lacks, so this one's may not be real."]}, "run_times": {"this_property": ["r²SCAN+rVV10 single point with band energies, 2 runs (7 atoms, 900 k-points, spin-polarised): 19 s (bands at 88 k-points) and 21 s (bands at 181 k-points) on 16 vCPUs (AMD EPYC).", "BoltzTraP2, band interpolation and Boltzmann transport, 3 runs (7 atoms, 4 bands): from 3 s (88 irreducible k-points) to 6 s (558 irreducible k-points) on 4 vCPUs, summing to 13 s.", "r²SCAN+rVV10 single point with band energies, 3 runs (7 atoms, 900 k-points, spin-polarised): from 19 s (bands at 558 k-points) to 27 s (bands at 320 k-points) on 16 vCPUs (AMD EPYC), summing to 66 s.", "Together these used 29 vCPU-minutes."]}}